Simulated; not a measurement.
{"title": "Ga(CH₃)₃(g) → Ga(CH₃)₂* + CH₃*, at an adatom and the nearest rest atom (bare In and bare N) on InN(000-1)-2×2 with In adatoms", "sort": "dissociative adsorption", "process": "epitaxy on InN from the vapour, or its doping, pretreatment or contamination", "equation": "Ga(CH₃)₃(g) → Ga(CH₃)₂* + CH₃*", "surface": "InN(000-1)-2×2 with In adatoms: the face that ends in N, with one adatom over a hollow and one rest atom in each 2×2 unit. It is clean. The site is an adatom and the nearest rest atom (In and N), which are bare. In the equation, * marks a group on the surface.", "molecules": ["trimethylgallium"], "series": [{"series": "dissociative adsorption, as the crystal changes (reaction: Ga(CH₃)₃(g) → Ga(CH₃)₂* + CH₃*; face: (000-1)-2×2 with metal adatoms; cover of the other sites: none; site: an adatom and the nearest rest atom)", "what_changes": "the crystal", "here": "InN, at an adatom and the nearest rest atom (bare In and bare N)"}, {"series": "dissociative adsorption, as the face changes (reaction: Ga(CH₃)₃(g) → Ga(CH₃)₂* + CH₃*; crystal: InN; cover of the other sites: none)", "what_changes": "the face", "here": "(000-1)-2×2 with metal adatoms, at an adatom and the nearest rest atom (bare In and bare N)"}, {"series": "dissociative adsorption, as the reaction changes (crystal: InN; face: (000-1)-2×2 with metal adatoms; cover of the other sites: none; at an adatom and the nearest rest atom (bare In and bare N))", "what_changes": "the reaction", "here": "Ga(CH₃)₃(g) → Ga(CH₃)₂* + CH₃*"}], "method": {"slab": "The slab has 8 atomic layers, and was built at the bulk's r²SCAN+rVV10 lattice constants. Its lowest two layers are held, as is the underside's ending of H on three dangling bonds in four and NH₃ on the fourth. The top's reconstruction and cover were chosen, and weren't tested against others. For this record DFT relaxed all but the 45 held atoms of the slab's 120 (In₅₁N₅₁H₁₈), in a periodic cell of 12.25 by 12.25 Å at 120° (1.30 nm²) that is 27.5 Å high.", "dft": "Plane-wave PAW DFT in our DFT code, with a cutoff of 510 eV (around which the plane waves fade out), a 2×2 mesh of k-points shifted from Γ by 0.5 and 0.5 of a step, Gaussian smearing of 0.02 eV and a dipole correction. Each gas is one molecule in a box, at the same cutoff. Structures were converged on r²SCAN+rVV10's own forces, to 0.03 eV/Å unless a doubt says otherwise, by our optimiser, in which a learned potential only chooses the next point. Each energy is then a single point with a search for lower electronic states, magnetic ones included. The values in HSE06-D3(BJ), rev-vdW-DF2 and RPBE are such single points on r²SCAN+rVV10's structures, and not those methods' own minima or saddles. RPBE has no dispersion term, so can put a state that dispersion binds, as it does a large adsorbed molecule, far too high.", "search": "Paths were searched with the potential PET-MAD (PET-MAD-S 1.6, learned from r²SCAN without spin), with D3(BJ) added. From 2 choices of reacting atoms it relaxed 97 poses with the bonds half made, tried to climb from 7 of them to saddles, and drove the bonds from 10 other starts, and found 8 paths, repeats included. The choices were of these sorts: Ga(CH₃)₂ goes to the In adatom and CH₃ to the N rest atom; Ga(CH₃)₂ goes to the N rest atom and CH₃ to the In adatom. One of the lowest paths was then tried in DFT. Each saddle has a negative curvature in DFT, and was followed down on both sides. A lower path, or another reaction altogether, may exist. Any barrier between the gas and the path's start wasn't searched for in DFT.", "zero_point_terms": "They are harmonic, from the vibrations of 15 atoms at and around the reacting bonds, with all the others held. Each is for r²SCAN+rVV10's own states, and needn't suit a method whose value is between others. None is given for a value whose free molecule isn't wholly among those atoms.", "warnings": "The optimiser's points go through the program's interface for dynamics, which can warn of a trajectory's energy whenever the search jumps to an unrelated structure. A real change of electronic state at a given structure shows against its single point, and is then listed as a doubt."}, "known_errors": ["This sort of step missed our check against measurements. Against 3 measured activation energies of hydrides' and HCl's sticking on Si(001) and Ge(001), with zero-point terms added and the lowest of our mechanisms for each, r²SCAN+rVV10 was off by 0.33 eV on average (98% of their mean size), and too low in each. On the same structures the error was 0.26 eV (77%) in HSE06-D3(BJ), 0.21 eV (62%) in rev-vdW-DF2, 0.19 eV (57%) in RPBE. An apparent activation energy of sticking is only a rough measure of the saddle's energy from the gas.", "In 94 random steps of this kind, a second search with two to four times the tries found a path more than 0.1 eV lower, or one with no barrier, in 6, where barriers averaged 1.0 eV. Six slower ones hadn't ended, and neither search can find a mechanism that wasn't among its routes.", "On our structures, mostly of non-metals, VASP's single points repeated 133 of r²SCAN+rVV10's barriers to 0.008 eV on average (1% of their mean size), and 159 reaction energies to 0.012 eV (1%). A finer k-mesh moved such values by under 0.01 eV on average (under 1%), and by 0.17 eV at most.", "Energies are electronic ones, extrapolated to no smearing, with no zero-point, thermal or entropy terms and no spin–orbit coupling. They hold for this slab and coverage, and the slab's size wasn't varied for this case."], "reacting_bonds": {"site_and_mechanism": "Ga(CH₃)₂ goes to the N rest atom and CH₃ to the In adatom", "bonds_to_form": ["Ga121–N3", "C122–In119"], "bonds_to_break": ["Ga121–C122"]}, "outcome": "One saddle was found on the path.", "values": [{"quantity": "barrier", "definition": "The energy of the saddle less that of the path's start.", "eV": {"r²SCAN+rVV10": 0.02, "HSE06-D3(BJ)": 0.01, "rev-vdW-DF2": 0.01, "RPBE": 0.02}, "agreement": "The slab's 3 methods with dispersion span 0.01 eV.", "zero_point_term_to_add_eV": {"r²SCAN+rVV10": -0.01}}, {"quantity": "saddle's energy from the gas", "definition": "The energy of the saddle less that of the reactants apart. It's negative where the saddle lies below the gas's level.", "eV": {"r²SCAN+rVV10": -2.37, "HSE06-D3(BJ)": -2.6, "rev-vdW-DF2": -1.8, "RPBE": -0.59}, "agreement": "The slab's 3 methods with dispersion agree on the sign, and span 0.80 eV, or 34% of r²SCAN+rVV10's value. RPBE, without dispersion, has the same sign as r²SCAN+rVV10."}, {"quantity": "reverse barrier", "definition": "The energy of the saddle less that of the path's end.", "eV": {"r²SCAN+rVV10": 0.91, "HSE06-D3(BJ)": 1.03, "rev-vdW-DF2": 1.04, "RPBE": 1.36}, "agreement": "The slab's 3 methods with dispersion span 0.13 eV, or 14% of r²SCAN+rVV10's value.", "zero_point_term_to_add_eV": {"r²SCAN+rVV10": -0.03}}, {"quantity": "adsorption energy", "definition": "The energy of the path's start less that of the reactants apart. It's negative where the gas binds, before it reacts. Only places near the reacting sites were searched.", "eV": {"r²SCAN+rVV10": -2.39, "HSE06-D3(BJ)": -2.62, "rev-vdW-DF2": -1.82, "RPBE": -0.61}, "agreement": "The slab's 3 methods with dispersion agree on the sign, and span 0.80 eV, or 33% of r²SCAN+rVV10's value. RPBE, without dispersion, has the same sign as r²SCAN+rVV10."}, {"quantity": "reaction energy", "definition": "The energy of the path's end less that of the reactants apart. It's negative where the step releases energy. The product is the minimum in which this path ends, and may not be the lowest.", "eV": {"r²SCAN+rVV10": -3.27, "HSE06-D3(BJ)": -3.63, "rev-vdW-DF2": -2.84, "RPBE": -1.95}, "agreement": "The slab's 3 methods with dispersion agree on the sign, and span 0.79 eV, or 24% of r²SCAN+rVV10's value. RPBE, without dispersion, has the same sign as r²SCAN+rVV10."}], "rate_constants": {"about": "log₁₀ of rates in s⁻¹ over one saddle at one site, by harmonic transition-state theory. Each takes its method's energies, and r²SCAN+rVV10's quantum vibrations of the atoms that the zero-point terms cover, with those under 50 cm⁻¹ raised to that. The spread is that of the methods with dispersion. It isn't the whole error, since tunnelling, other paths, anharmonic motion and the other atoms' entropy are left out. None is given where a barrier is too low for the theory, or from a molecule that the method binds by under 3kT. They haven't been checked against measurements, and aren't rates of growth or etching.", "tables": [{"of": "Backwards from the path's end over the saddle.", "rates": [{"celsius": 400, "log10_per_second": {"r²SCAN+rVV10": 5.2, "HSE06-D3(BJ)": 4.3, "rev-vdW-DF2": 4.2, "RPBE": 1.8}, "spread_in_decades": 1.0}, {"celsius": 550, "log10_per_second": {"r²SCAN+rVV10": 6.4, "HSE06-D3(BJ)": 5.7, "rev-vdW-DF2": 5.6, "RPBE": 3.6}, "spread_in_decades": 0.8}, {"celsius": 700, "log10_per_second": {"r²SCAN+rVV10": 7.2, "HSE06-D3(BJ)": 6.6, "rev-vdW-DF2": 6.6, "RPBE": 4.9}, "spread_in_decades": 0.6}]}]}, "states": {"about": "All of these are r²SCAN+rVV10's, unless a key names another method. An atom's number is its place in the cell, and a bonded neighbour is any atom within about 1.3 times the sum of the covalent radii, which at a saddle can be a mere contact. Energies count from the surface before the step, with any arriving gas far away. An imaginary wavenumber is from DFT's curvature along a direction that the optimiser's model gave, so its size is a lower limit. Stiff vibrations are the harmonic ones above 1300 cm⁻¹, of the atoms around the reacting bonds alone. A slab's gap and edges are those of the whole thin slab at its k-points, surface states and underside included, so they aren't the material's own. Those points omit Γ, so they can overstate even the slab's gap, and serve only to compare states. Where a molecule has no bound empty level, its LUMO is a state of its box. The dipole is the whole cell's, and is positive where its positive end is on top.", "in_order": [{"state": "the surface before the step", "is": "a minimum", "bonded_neighbours_Å": {"N3": "In15 2.07, In17 2.07, In13 2.07", "In119": "N10 2.21, N6 2.21, N7 2.21"}, "bader_charges_e": {"N3": -1.46, "In119": 1.24}, "gap_eV": {"r²SCAN+rVV10": 0.55, "HSE06-D3(BJ)": 0.95}, "band_edges_from_the_vacuum_eV": {"r²SCAN+rVV10": {"highest_filled": -4.68, "lowest_empty": -4.13}, "HSE06-D3(BJ)": {"highest_filled": -4.74, "lowest_empty": -3.79}}, "dipole_e_Å": -0.01}, {"state": "the arriving gas", "is": "a molecule of GaC₃H₉", "lengths_Å": {"Ga121–C122": 1.96}, "stiff_vibrations_per_cm": [1447, 1454, 3019, 3089, 3118], "bonded_neighbours_Å": {"Ga121": "C126 1.96, C122 1.96, C130 1.96", "C122": "H124 1.09, H125 1.09, H123 1.09, Ga121 1.96"}, "bader_charges_e": {"Ga121": 1.31, "C122": -0.41}, "homo_lumo_gap_eV": {"r²SCAN+rVV10": 5.45, "HSE06-D3(BJ)": 6.18}}, {"state": "the path's start", "is": "a minimum", "energy_eV": -2.39, "lengths_Å": {"Ga121–N3": 1.97, "C122–In119": 2.76, "Ga121–C122": 2.04}, "stiff_vibrations_per_cm": [1448, 1462, 2966, 3081, 3115], "bonded_neighbours_Å": {"N3": "Ga121 1.97, In15 2.16, In13 2.16, In17 2.16", "In119": "N10 2.20, N6 2.23, N7 2.23", "Ga121": "N3 1.97, C130 2.04, C126 2.04, C122 2.04", "C122": "H124 1.09, H123 1.10, H125 1.10, Ga121 2.04"}, "bader_charges_e": {"N3": -1.55, "In119": 1.36, "Ga121": 1.43, "C122": -0.43, "sum over the atoms from the gas": 0.08}, "gap_eV": {"r²SCAN+rVV10": 0.69, "HSE06-D3(BJ)": 1.18}, "dipole_e_Å": 0.13}, {"state": "the saddle", "is": "a saddle", "energy_eV": -2.37, "lengths_Å": {"Ga121–N3": 1.96, "C122–In119": 2.54, "Ga121–C122": 2.13}, "angles_deg": {"C122–Ga121–N3": 107, "Ga121–C122–In119": 126}, "imaginary_wavenumber_per_cm": 129, "stiff_vibrations_per_cm": [1411, 1415, 2998, 3160, 3198], "bonded_neighbours_Å": {"N3": "Ga121 1.96, In13 2.16, In15 2.16, In17 2.17", "In119": "N10 2.20, N6 2.26, N7 2.26, C122 2.54", "Ga121": "N3 1.96, C130 2.02, C126 2.02, C122 2.13", "C122": "H124 1.08, H125 1.09, H123 1.09, Ga121 2.13, In119 2.54"}, "bader_charges_e": {"N3": -1.55, "In119": 1.37, "Ga121": 1.43, "C122": -0.51, "sum over the atoms from the gas": 0.12}, "gap_eV": {"r²SCAN+rVV10": 0.67, "HSE06-D3(BJ)": 1.17}, "dipole_e_Å": 0.17}, {"state": "the path's end", "is": "a minimum", "energy_eV": -3.27, "lengths_Å": {"Ga121–N3": 1.87, "C122–In119": 2.15, "Ga121–C122": 4.18}, "stiff_vibrations_per_cm": [1450, 1451, 3050, 3140, 3143], "bonded_neighbours_Å": {"N3": "Ga121 1.87, In15 2.15, In13 2.15, In17 2.19", "In119": "C122 2.15, N10 2.26, N7 2.32, N6 2.32", "Ga121": "N3 1.87, C130 1.97, C126 1.97", "C122": "H124 1.09, H123 1.09, H125 1.09, In119 2.15"}, "bader_charges_e": {"N3": -1.58, "In119": 1.42, "Ga121": 1.39, "C122": -0.35, "sum over the atoms from the gas": 0.19}, "gap_eV": {"r²SCAN+rVV10": 0.54, "HSE06-D3(BJ)": 1.02}, "dipole_e_Å": 0.0}]}, "structures": {"about": "Positions in Å of the reacting groups and the atoms that hold them, with the vacuum along +z. The slab is periodic in its plane, so two bonded atoms may be printed a cell apart. The minima and saddles are r²SCAN+rVV10's.", "the path's start": "N3 1.02 1.77 17.84; N6 4.01 3.67 17.76; N7 1.17 5.30 17.76; N10 4.00 6.93 17.77; In13 1.99 0.08 16.92; In15 -0.93 1.77 16.92; In17 2.00 3.46 16.92; In119 3.07 5.32 18.93; Ga121 1.02 1.77 19.81; C122 1.97 3.41 20.59; H123 1.38 4.25 20.20; H124 1.98 3.44 21.68; H125 2.99 3.32 20.20; C126 -0.86 1.78 20.60; H127 -1.31 0.85 20.23; H128 -0.88 1.79 21.69; H129 -1.30 2.70 20.21; C130 1.97 0.15 20.60; H131 1.99 0.13 21.69; H132 1.39 -0.71 20.23; H133 2.99 0.23 20.21", "the saddle": "N3 1.03 1.78 17.84; N6 4.01 3.66 17.75; N7 1.17 5.30 17.75; N10 3.99 6.92 17.80; In13 1.99 0.08 16.92; In15 -0.92 1.77 16.92; In17 2.00 3.47 16.90; In119 3.06 5.31 18.98; Ga121 1.02 1.76 19.80; C122 2.03 3.52 20.46; H123 1.31 4.16 19.96; H124 2.10 3.63 21.53; H125 2.95 3.21 19.96; C126 -0.81 1.88 20.65; H127 -1.32 0.95 20.37; H128 -0.77 1.93 21.74; H129 -1.29 2.78 20.27; C130 2.03 0.24 20.65; H131 2.05 0.30 21.74; H132 1.48 -0.67 20.37; H133 3.05 0.27 20.27", "the path's end": "N3 1.03 1.79 17.71; N6 3.99 3.67 17.81; N7 1.18 5.29 17.81; N10 3.99 6.92 17.81; In13 2.02 0.07 16.88; In15 -0.95 1.78 16.88; In17 2.04 3.54 16.89; In119 3.08 5.34 19.14; Ga121 1.08 1.88 19.59; C122 3.00 5.18 21.28; H123 1.95 5.15 21.60; H124 3.49 6.05 21.73; H125 3.50 4.27 21.60; C126 -0.34 2.72 20.64; H127 -1.07 1.94 20.91; H128 0.07 3.11 21.58; H129 -0.86 3.52 20.11; C130 2.53 1.06 20.64; H131 2.65 1.60 21.58; H132 2.21 0.04 20.91; H133 3.47 1.01 20.11"}, "run_times": ["relaxations with the learned potential PET-MAD and D3(BJ) (120 atoms): 22 s on 8 vCPUs (Intel Xeon).", "search for the step's paths with the learned potential PET-MAD and D3(BJ) (133 atoms): 2,298 s on 16 vCPUs (AMD EPYC).", "r²SCAN+rVV10 relaxation in our DFT code, with the learned potential PET-MAD choosing the steps, 2 runs (120 to 133 atoms): 111 to 130 s each on 16 vCPUs (Intel Xeon).", "r²SCAN+rVV10 single point in our DFT code, with a search for lower electronic states, 5 runs (120 to 133 atoms): 228 to 564 s each on 16 vCPUs (AMD EPYC, Intel Xeon, Intel Xeon 6975P-C).", "r²SCAN+rVV10 relaxation of a molecule in our DFT code, with the learned potential PET-MAD choosing the steps (13 atoms): 19 s on 8 vCPUs (AMD EPYC).", "r²SCAN+rVV10 single point of a molecule in our DFT code, with a search for lower electronic states (13 atoms): 30 s on 8 vCPUs (AMD EPYC).", "r²SCAN+rVV10 search for saddles and their ends in our DFT code, with the learned potential PET-MAD choosing the steps (133 atoms): 1,724 s on 16 vCPUs (Intel Xeon).", "rev-vdW-DF2 single point of a molecule in our DFT code, with a search for lower electronic states (13 atoms): 15 s on 8 vCPUs (AMD EPYC).", "RPBE single point of a molecule in our DFT code, with a search for lower electronic states (13 atoms): 14 s on 8 vCPUs (AMD EPYC).", "HSE06-D3(BJ) single point of a molecule in our DFT code, with a search for lower electronic states (13 atoms): 25 s on 8 vCPUs (AMD EPYC).", "rev-vdW-DF2 single point in our DFT code, with a search for lower electronic states (120 atoms): 331 s on 16 vCPUs (AMD EPYC 9755).", "RPBE single point in our DFT code, with a search for lower electronic states (120 atoms): 250 s on 16 vCPUs (AMD EPYC 9755).", "HSE06-D3(BJ) single point in our DFT code, with a search for lower electronic states (120 atoms): 28 s on one H100.", "rev-vdW-DF2 single points on 3 structures in our DFT code, with a search for lower electronic states (133 atoms): 1,533 s on 16 vCPUs (Intel Xeon).", "RPBE single points on 3 structures in our DFT code, with a search for lower electronic states (133 atoms): 578 s on 16 vCPUs (AMD EPYC).", "HSE06-D3(BJ) single points on 3 structures in our DFT code, with a search for lower electronic states (133 atoms): 89 s on one H100.", "r²SCAN+rVV10 force constants by finite differences in our DFT code, 4 runs (120 to 133 atoms): 1,303 to 4,556 s each on 16 vCPUs (AMD EPYC, AMD EPYC 9755, Intel Xeon).", "r²SCAN+rVV10 force constants by finite differences in our DFT code (13 atoms): 222 s on 8 vCPUs (AMD EPYC)."]}